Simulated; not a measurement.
{"film": "amorphous sp²-bonded BN", "guest": "Ta", "method": "Plane-wave PAW DFT in our DFT code, at Γ, in fixed periodic cells with one added atom of the guest. Many starts were proposed by a learned potential, and r²SCAN found every structure here, with a cutoff of 330 eV, coarse grids and a held total spin. Energies are single points at those structures, with a free spin and the program's search for lower electronic states, in r²SCAN, r²SCAN+rVV10 and PBEsol at 570 eV, and in HSE06 and DD-PBE0 at 510 eV. (The cutoffs are smooth, and the program's warnings quote their upper ends, 10% higher.) Another method may prefer another site, spin or path than r²SCAN's. DD-PBE0 is PBE0 with 1/ε∞ of exact exchange, here 0.27. A full shell with a wide gap was tested for a magnetic state only in r²SCAN. There is no spin–orbit coupling, and no thermal or zero-point term. A cell's highest filled and lowest empty Kohn–Sham levels are given where they lie at the guest, shifted for its images, which can put them outside the gap.", "cells": "The film is modelled by 5 periodic cells, with no surface, which were chosen from 12 for a low energy and a wide gap. Each was built from chosen groups, with no dangling bond, by Wooten, Winer and Weaire's bond switching on our own rough springs, at a chosen 2.1 g/cm³, so its chemistry is assumed, and a deposited film has more defects. The learned potential PET-MAD-S 1.6 then relaxed each, with or without a brief anneal, and kept whichever of 20 or more local disturbances lowered it, and r²SCAN+rVV10 relaxed it to zero stress. This record uses 3 of them.", "check_against_measurements": "We found no measured energy of solution or charge level to check these against. Ten ions' bonds in silica, two silicate glasses and As₂Se₃ were a mean of 3.7% from those in X-ray absorption, and mostly too long, which missed our mark of 3%. The measured ions have compensating charges nearby, which these lack, and six are in a glass of another composition.", "known_errors": "Cells scatter by a median 0.14 eV, and in 10 trials another seed's first search moved the stablest energy by a mean of 0.15 eV (each about 6% of a typical one), and at worst by 0.65 eV. In cells four times as large, 9 energies at charge +1 moved by a mean of 0.02 eV (about 1%), 16 at +2 by 0.10 eV (2%), and 10 at higher charges by 0.25 eV (5%), and at worst by 0.53 eV. About a tenth of charged sites have a potential that is centred away from the guest, and can be further off. VASP's r²SCAN, at the same structures, differed from 21 energies of solution by a mean of 0.04 eV (1.5%). A search twice as hard found a site over 0.1 eV lower for 16 of 81 charges, and ended that much higher for 3. Real films have rarer and deeper sites, and other defects, than a few small cells do, and their density may differ.", "film_alone": {"atoms_in_a_cell": {"B": 66, "N": 66}, "density_g_per_cm3": 2.14, "r²SCAN_permittivity_at_Γ_as_a_median_of_three_cells": {"static": 5.74, "optical": 3.69}, "gap_at_Γ_eV": {"r²SCAN": 2.53, "r²SCAN+rVV10": 2.5, "PBEsol": 1.99, "HSE06": 3.39, "DD-PBE0": 4.33}, "flaws_summed_over_these_cells": {"B with 4 bonds": 2}}, "definitions": "An energy of solution is that of moving one atom from its own crystal (bcc Ta, relaxed in each semilocal method on a dense mesh), or from the vacuum, to the lowest site found in a cell. Any electrons go to or from the middle of that method's gap. A real contact sets another Fermi level, and each eV higher adds the charge × 1 eV, so a negative energy needn't mean that the metal dissolves. A charge is the whole cell's, and needn't be the guest's oxidation state. Its images are corrected by Kumagai and Oba's scheme. Charges from 0 to +3 were tried. A learned potential relaxed over 100 starts in a cell, in its voids and its bonds, and at each charge r²SCAN relaxed the lowest few and some others. The guest replaces no atom, so a slow reaction with the film could end lower. A charge has values only if r²SCAN leaves no loose electron, hole or spin in the film in at least half of the cells, though the film's own bonds may take up or give a pair of electrons. A level under 0 or over the gap lies in a band. Two of the film's atoms count as bonded up to 0.33 Å over their covalent radii's sum, unless both are Si, Ge, B or P and they share two or more N, O or C neighbours. A bond is listed as broken or made only if their distance also changes by over 0.5 Å, and a metal's contacts with metals, Si or Ge aren't listed.", "stablest_charge_at_mid-gap": {"r²SCAN": "0", "r²SCAN+rVV10": "0", "PBEsol": "0", "HSE06": "+1", "DD-PBE0": "+1"}, "references'_moments_μB": {"the_free_atom": 3.0}, "mean_charge_levels_over_the_valence_edge_eV": {"r²SCAN": {"+3/+1": -0.02, "+1/0": 1.13}, "r²SCAN+rVV10": {"+3/+1": -0.01, "+1/0": 1.11}, "PBEsol": {"+3/+1": -0.1, "+1/0": 0.79}, "HSE06": {"+3/+1": 0.5, "+1/0": 1.76}, "DD-PBE0": {"+3/+1": 0.97, "+1/0": 2.26}}, "methods_agree_on": {"the_stablest_charge": false, "the_sign_from_its_crystal": true, "the_sign_from_the_free_atom": true}, "doubts": ["Some of these results are doubtful; see the notes after them."], "notes_on_the_results": {"doubts": ["No lower charge than the stablest was tried.", "At charge 0 in cell 1, a site that was lower only by the film's own settling was passed over.", "At charge 0 in cell 1, the film ends 0.37 eV lower in r²SCAN once the guest is taken out again, and that gain isn't counted.", "At charge 0 in cell 2, the charge may only just stay at the guest, as it didn't in the search's first look, which can have been at another site.", "At charge 0 in cell 2, the film ends 3.35 eV lower in r²SCAN once the guest is taken out again, and that gain isn't counted.", "At charge 0 in cell 3, a site that was lower only by the film's own settling was passed over.", "At charge +1 in cell 1, a site that was lower only by the film's own settling was passed over.", "At charge +1 in cell 1, the film ends 0.37 eV lower in r²SCAN once the guest is taken out again, and that gain isn't counted.", "At charge +1 in cell 2, in r²SCAN, r²SCAN+rVV10, PBEsol, HSE06 and DD-PBE0, much of the spin lies in the film, away from the guest.", "At charge +1 in cell 2, the state in r²SCAN, r²SCAN+rVV10, PBEsol, HSE06 and DD-PBE0 has a moment of about 0 μB, but the structure was found with 2.", "At charge +1 in cell 2, the film is close to its structure at another charge, which ends 3.35 eV lower in r²SCAN once the guest is taken out, and that gain isn't counted here either.", "At charge +1 in cell 3, the film ends 2.55 eV lower in r²SCAN once the guest is taken out again, and that gain isn't counted.", "At charge +2 in cell 1, the film is close to its structure at another charge, which ends 3.43 eV lower in r²SCAN once the guest is taken out, and that gain isn't counted here either.", "At charge +2 in cell 2, in r²SCAN, r²SCAN+rVV10, PBEsol, HSE06 and DD-PBE0, much of the spin lies in the film, away from the guest.", "At charge +2 in cell 2, the film is close to its structure at another charge, which ends 3.35 eV lower in r²SCAN once the guest is taken out, and that gain isn't counted here either.", "At charge +2 in cell 3, the film ends 2.55 eV lower in r²SCAN once the guest is taken out again, and that gain isn't counted.", "At charge +2, the cells' sites rank quite differently in DD-PBE0 than in r²SCAN, so the mean there is probably too high, and its levels unsure.", "At charge +3 in cell 1, a site that was lower only by the film's own settling was passed over.", "At charge +3 in cell 2, the film is close to its structure at another charge, which ends 3.35 eV lower in r²SCAN once the guest is taken out, and that gain isn't counted here either.", "At charge +3 in cell 3, a site that was lower only by the film's own settling was passed over."]}, "run_times": ["the guest's starting places, by geometry alone, 3 runs: 11 to 13 s each on 4 vCPUs (AMD EPYC 9755).", "relaxations with a learned potential, and not DFT, 24 runs (133 atoms): 5 to 33 s each on one shared H100.", "relaxations at each charge, in r²SCAN at the searches' cutoff, in our DFT code, 3 runs (133 atoms): 228 to 233 s each on one H100.", "relaxations at each charge, in r²SCAN at the searches' cutoff, in our DFT code, 5 runs (133 atoms): 2,780 to 8,530 s each on 4 vCPUs (AMD EPYC 9755).", "single points in r²SCAN, then r²SCAN+rVV10, then PBEsol, with the search for lower states, in our DFT code, 15 runs (132 to 133 atoms): 33 to 349 s each on 8 vCPUs (AMD EPYC, AMD EPYC 9755).", "single points in HSE06, then DD-PBE0, with the search for lower states, in our DFT code, 3 runs (132 atoms): 12 to 15 s each on one H200.", "relaxations of the film with the guest taken out, in r²SCAN at the searches' cutoff, in our DFT code, 13 runs (132 atoms): 100 to 1,249 s each on 4 vCPUs (AMD EPYC, AMD EPYC 9755, Intel Xeon).", "single points in r²SCAN, with the search for lower states, in our DFT code, 13 runs (132 atoms): 39 to 1,014 s each on 8 vCPUs (AMD EPYC 9755).", "single points in HSE06, then DD-PBE0, with the search for lower states, in our DFT code, 12 runs (133 atoms): 22 to 34 s each on one H100.", "the free atom in r²SCAN, in our DFT code (1 atoms): 185 s on 8 vCPUs (Intel Xeon).", "the free atom in r²SCAN+rVV10, in our DFT code (1 atoms): 312 s on 8 vCPUs (Intel Xeon).", "the free atom in PBEsol, in our DFT code (1 atoms): 91 s on 8 vCPUs (AMD EPYC).", "the free atom in HSE06, in our DFT code (1 atoms): 146 s on 8 vCPUs (AMD EPYC).", "the free atom in DD-PBE0, in our DFT code (1 atoms): 240 s on 8 vCPUs (Intel Xeon 6975P-C).", "the guest's own crystal, relaxed in r²SCAN, in our DFT code (1 atoms): 25 s on 8 vCPUs (Intel Xeon).", "the guest's own crystal, relaxed in r²SCAN+rVV10, in our DFT code (1 atoms): 25 s on 8 vCPUs (Intel Xeon).", "the guest's own crystal, relaxed in PBEsol, in our DFT code (1 atoms): 19 s on 8 vCPUs (AMD EPYC)."]}